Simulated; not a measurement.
{"formula": "Au3In2Bi2", "space_group": "C2/m", "property": "plasma frequency and Fermi velocity", "method": {"name": "r²SCAN+rVV10", "program": "The DFT code and BoltzTraP2 26.3.1", "known_error": "In our tests on 28 metals, its plasma frequencies missed the measured ones by 13% in the median and were mostly too high, most of all in the magnets Fe and FeSn, at 1.7 and 2.6 times the measured."}, "notes": ["BoltzTraP2 interpolated the bands from 2507 irreducible k-points. The sums over the Fermi surface are at 300 K, without spin–orbit coupling. The plasma frequency is Drude's, unscreened. All electrons are taken to have one mean free path λ, which isn't calculated. Correlations that make electrons heavier are left out."], "caution": "The crystal's structure or ground state is in some doubt; see the notes after the results.", "structure": {"cell": {"a": 14.245, "b": 4.186, "c": 5.78, "beta": 91.75}, "sites": [["Au", "2a", 0, 0, 0], ["Au", "4i", 0.254, 0, 0.8385], ["In", "4i", 0.4001, 0, 0.204], ["Bi", "4i", 0.1387, 0, 0.3669]], "relaxed_in": "r²SCAN+rVV10", "starting_structure": "a calculated one from the Alexandria database"}, "values": {"plasma_frequency_eV": 5.65, "rms_fermi_velocity_1e5_m_per_s": 9.15, "resistivity_times_mean_free_path_1e-16_ohm_m2": 14.9, "lowest_plasma_frequency_eV": 4.29, "highest_plasma_frequency_eV": 6.45, "resistivity_times_mean_free_path_along_best_axis_1e-16_ohm_m2": 12.1, "resistivity_times_mean_free_path_along_worst_axis_1e-16_ohm_m2": 23.5}, "ground_state": {"method": "r²SCAN+rVV10", "program": "dft", "energy_above_hull_meV_per_atom": 108, "magnetic_order": "none"}, "notes_on_the_results": {"notes": ["The plasma frequency is 6.45 eV along b, 5.99 at 8° from c and 4.29 at 8° from the normal to the bc plane, with a root mean square of 5.65. On their own k-mesh, these sums have 0.36 states per eV and atom at the Fermi level.", "The resistivity times λ is 12.1 × 10⁻¹⁶ Ω m² along b, 13.2 at 9° from c and 23.5 at 9° from the normal to the bc plane, with a harmonic mean of 14.9.", "The remaining notes are on the crystal's structure and ground state.", "Started from a learned potential's guess instead, DFT relaxes the crystal into another form, with space group C2/m and 25.19 Å³ per atom, which is 4 meV per atom lower."]}, "run_times": {"this_property": ["r²SCAN+rVV10 single point with band energies, 8 runs (7 atoms, 288 k-points): from 10 s (bands at 137 k-points) to 30 s (bands at 913 k-points) on 16 vCPUs, summing to 2.6 min.", "BoltzTraP2, band interpolation and Boltzmann transport, 4 runs (7 atoms, 6 bands): from 12 s (137 irreducible k-points) to 54 s (2,507 irreducible k-points) on 4 vCPUs (AMD EPYC), summing to 1.8 min.", "Together these used 50 vCPU-minutes."]}}